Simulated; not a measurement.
{"formula": "YPtGa", "space_group": "Pnma", "property": "shifts of the vibrations at Γ with pressure", "method": {"name": "harmonic modes at Γ, from force constants by perturbation theory in r²SCAN, in cells with 2% less and more volume, with the shape and atoms relaxed", "program": "The DFT code, with our own scripts for the modes and their slopes", "known_error": "In our only test on a metal, Sb, the slope was nearly twice the measured one, while in 14 insulators without moments, half of 62 measured slopes, all under 10 cm⁻¹ per GPa, were met within 0.4."}, "notes": ["A Grüneisen parameter is −d ln ν/d ln V, and a slope is that times the frequency over the bulk modulus, both at zero pressure and 0 K.", "In our tests, two codes' Grüneisen parameters differed by up to 0.15 for lines above 170 cm⁻¹, and mostly by up to 0.4 for those from 90 to 150, and none under 90 was compared. For a line near 90 cm⁻¹ that pressure softens fast, they were −5.9 and −4.4.", "In our tests on 20 non-magnetic metals in r²SCAN, 1.5 times the k-points along each axis changed the highest line's Grüneisen parameter by 3% or less in 18, and by 10 and 14% in the other two.", "The k-points can move a metal's low modes far: in our tests a denser mesh raised one by half in one metal, and made a large imaginary one real in another.", "The values leave out spin–orbit coupling."], "caution": "Some of these results are doubtful; see the notes after them.", "structure": {"cell": {"a": 6.942, "b": 4.419, "c": 7.605}, "sites": [["Y", "4c", 0.0126, 0.25, 0.2008], ["Pt", "4c", 0.281, 0.25, 0.9052], ["Ga", "4c", 0.1761, 0.25, 0.5777]], "relaxed_in": "r²SCAN", "starting_structure": "a calculated one from the Materials Project"}, "values": {"highest_mode_slope_cm-1_per_GPa": 3.0, "highest_mode_gruneisen_parameter": 1.71, "least_gruneisen_parameter_of_modes_from_50_cm-1": 1.0, "modes": [{"frequency_cm-1": 54, "symmetry": "Ag", "allowed_in": "Raman", "gruneisen_parameter": 1.0, "slope_cm-1_per_GPa": 0.4, "kinetic_energy_and_motion": "Pt 65%, Ga 25%"}, {"frequency_cm-1": 69, "symmetry": "B1u", "allowed_in": "infrared", "gruneisen_parameter": 2.0, "slope_cm-1_per_GPa": 1.2, "kinetic_energy_and_motion": "Pt 94%"}, {"frequency_cm-1": 75, "symmetry": "B3g", "allowed_in": "Raman", "gruneisen_parameter": 2.1, "slope_cm-1_per_GPa": 1.3, "kinetic_energy_and_motion": "Pt 84%, Ga 16%"}, {"frequency_cm-1": 76, "symmetry": "Au", "allowed_in": "neither Raman nor infrared", "gruneisen_parameter": 2.1, "slope_cm-1_per_GPa": 1.3, "kinetic_energy_and_motion": "Pt 82%"}, {"frequency_cm-1": 76, "symmetry": "Ag", "allowed_in": "Raman", "gruneisen_parameter": 2.1, "slope_cm-1_per_GPa": 1.4, "kinetic_energy_and_motion": "Pt 97%"}, {"frequency_cm-1": 82, "symmetry": "B1g", "allowed_in": "Raman", "gruneisen_parameter": 2.2, "slope_cm-1_per_GPa": 1.5, "kinetic_energy_and_motion": "Pt 80%, Ga 16%"}, {"frequency_cm-1": 95, "symmetry": "B3u", "allowed_in": "infrared", "gruneisen_parameter": 2.9, "slope_cm-1_per_GPa": 2.3, "kinetic_energy_and_motion": "Pt 57%, Y 34%"}, {"frequency_cm-1": 99, "symmetry": "B2g", "allowed_in": "Raman", "gruneisen_parameter": 2.0, "slope_cm-1_per_GPa": 1.7, "kinetic_energy_and_motion": "Pt 95%"}, {"frequency_cm-1": 103, "symmetry": "Ag", "allowed_in": "Raman", "gruneisen_parameter": 2.8, "slope_cm-1_per_GPa": 2.4, "kinetic_energy_and_motion": "Ga 44%, Y 33%, Pt 23%"}, {"frequency_cm-1": 104, "symmetry": "B3u", "allowed_in": "infrared", "gruneisen_parameter": 2.6, "slope_cm-1_per_GPa": 2.3, "kinetic_energy_and_motion": "Pt 51%, Y 29%, Ga 20%"}, {"frequency_cm-1": 107, "symmetry": "B2g", "allowed_in": "Raman", "gruneisen_parameter": 1.6, "slope_cm-1_per_GPa": 1.4, "kinetic_energy_and_motion": "Pt 97%"}, {"frequency_cm-1": 111, "symmetry": "B1g", "allowed_in": "Raman", "gruneisen_parameter": 1.7, "slope_cm-1_per_GPa": 1.6, "kinetic_energy_and_motion": "Y 77%"}, {"frequency_cm-1": 113, "symmetry": "Ag", "allowed_in": "Raman", "gruneisen_parameter": 2.6, "slope_cm-1_per_GPa": 2.4, "kinetic_energy_and_motion": "Y 94%"}, {"frequency_cm-1": 118, "symmetry": "B1u", "allowed_in": "infrared", "gruneisen_parameter": 2.6, "slope_cm-1_per_GPa": 2.6, "kinetic_energy_and_motion": "Ga 53%, Y 32%, Pt 15%"}, {"frequency_cm-1": 122, "symmetry": "B3u", "allowed_in": "infrared", "gruneisen_parameter": 2.2, "slope_cm-1_per_GPa": 2.2, "kinetic_energy_and_motion": "Y 59%, Pt 32%"}, {"frequency_cm-1": 122, "symmetry": "Au", "allowed_in": "neither Raman nor infrared", "gruneisen_parameter": 2.1, "slope_cm-1_per_GPa": 2.1, "kinetic_energy_and_motion": "Y 94%"}, {"frequency_cm-1": 127, "symmetry": "B2u", "allowed_in": "infrared", "gruneisen_parameter": 2.6, "slope_cm-1_per_GPa": 2.8, "kinetic_energy_and_motion": "Y 63%, Pt 36%"}, {"frequency_cm-1": 131, "symmetry": "B1u", "allowed_in": "infrared", "gruneisen_parameter": 2.7, "slope_cm-1_per_GPa": 3.0, "kinetic_energy_and_motion": "Ga 36%, Y 35%, Pt 29%"}, {"frequency_cm-1": 132, "symmetry": "B2g", "allowed_in": "Raman", "gruneisen_parameter": 2.2, "slope_cm-1_per_GPa": 2.4, "kinetic_energy_and_motion": "Y 52%, Ga 46%"}, {"frequency_cm-1": 133, "symmetry": "B3g", "allowed_in": "Raman", "gruneisen_parameter": 2.2, "slope_cm-1_per_GPa": 2.4, "kinetic_energy_and_motion": "Y 94%"}, {"frequency_cm-1": 143, "symmetry": "B2g", "allowed_in": "Raman", "gruneisen_parameter": 2.4, "slope_cm-1_per_GPa": 2.8, "kinetic_energy_and_motion": "Ga 72%, Y 24%"}, {"frequency_cm-1": 155, "symmetry": "B3u", "allowed_in": "infrared", "gruneisen_parameter": 2.2, "slope_cm-1_per_GPa": 2.9, "kinetic_energy_and_motion": "Ga 58%, Y 37%"}, {"frequency_cm-1": 167, "symmetry": "B2g", "allowed_in": "Raman", "gruneisen_parameter": 1.7, "slope_cm-1_per_GPa": 2.3, "kinetic_energy_and_motion": "Y 83%, Ga 17%"}, {"frequency_cm-1": 176, "symmetry": "B1u", "allowed_in": "infrared", "gruneisen_parameter": 2.05, "slope_cm-1_per_GPa": 3.0, "kinetic_energy_and_motion": "Y 87%"}, {"frequency_cm-1": 180, "symmetry": "Ag", "allowed_in": "Raman", "gruneisen_parameter": 2.07, "slope_cm-1_per_GPa": 3.1, "kinetic_energy_and_motion": "Y 57%, Ga 41%"}, {"frequency_cm-1": 192, "symmetry": "Ag", "allowed_in": "Raman", "gruneisen_parameter": 1.93, "slope_cm-1_per_GPa": 3.1, "kinetic_energy_and_motion": "Ga 84%"}, {"frequency_cm-1": 194, "symmetry": "B3u", "allowed_in": "infrared", "gruneisen_parameter": 1.72, "slope_cm-1_per_GPa": 2.8, "kinetic_energy_and_motion": "Ga 84%, Y 16%"}, {"frequency_cm-1": 194, "symmetry": "Au", "allowed_in": "neither Raman nor infrared", "gruneisen_parameter": 1.58, "slope_cm-1_per_GPa": 2.5, "kinetic_energy_and_motion": "Ga 86%"}, {"frequency_cm-1": 195, "symmetry": "B2u", "allowed_in": "infrared", "gruneisen_parameter": 1.58, "slope_cm-1_per_GPa": 2.6, "kinetic_energy_and_motion": "Ga 79%"}, {"frequency_cm-1": 195, "symmetry": "B3g", "allowed_in": "Raman", "gruneisen_parameter": 1.61, "slope_cm-1_per_GPa": 2.6, "kinetic_energy_and_motion": "Ga 79%, Pt 15%"}, {"frequency_cm-1": 198, "symmetry": "B1u", "allowed_in": "infrared", "gruneisen_parameter": 1.95, "slope_cm-1_per_GPa": 3.2, "kinetic_energy_and_motion": "Ga 74%, Y 19%"}, {"frequency_cm-1": 211, "symmetry": "B1g", "allowed_in": "Raman", "gruneisen_parameter": 1.64, "slope_cm-1_per_GPa": 2.9, "kinetic_energy_and_motion": "Ga 72%, Y 19%"}, {"frequency_cm-1": 212, "symmetry": "B2g", "allowed_in": "Raman", "gruneisen_parameter": 1.71, "slope_cm-1_per_GPa": 3.0, "kinetic_energy_and_motion": "Ga 61%, Y 39%"}], "bulk_modulus_GPa": 120, "percent_change_of_axes_for_1_percent_of_volume": {"a": 0.5, "b": 0.24, "c": 0.26}}, "ground_state": {"method": "r²SCAN", "program": "dft", "energy_above_hull_meV_per_atom": 0, "magnetic_order": "none"}, "notes_on_the_results": {"notes": ["If it's really a metal, free electrons largely hide the infrared lines.", "A separate calculation of its harmonic spectrum, by frozen waves, found no imaginary mode at its own wavevectors.", "The remaining notes are on the crystal's structure and ground state.", "Learned potentials relaxed some other structures of this formula and put them higher, and DFT didn't calculate them, so one may still be lower."]}, "run_times": {"this_property": ["r²SCAN relaxation in a fixed cell, 8 runs (12 atoms, 400 k-points): from 13 s (2 steps) to 21 s (3 steps) on 16 vCPUs (AMD EPYC), summing to 2.3 min.", "r²SCAN DFPT Γ-point phonons with their ground state, 3 runs (12 atoms, 400 k-points): 21 to 29 min each on 16 vCPUs, summing to 78 min.", "Together these used 22 vCPU-hours."]}}